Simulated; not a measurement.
{"formula": "C11H16N2O3", "space_group": "P-1", "property": "Bader charges", "method": {"name": "r²SCAN+rVV10, with Bader's analysis of the density", "program": "our DFT code", "known_error": "In our tests on over 100 crystals, our DFT code's and VASP's mean charges of an element differed by 0.01 e in the median, and by about 0.3 e at most, in perchlorates, where our DFT code's match a calculation with all the electrons."}, "notes": ["Sites are numbered by element in the order of the structure's list, and are given only where an element's atoms differ by 0.05 e or more.", "A Bader charge is not an oxidation state: in a salt it's usually smaller, and in an alloy it also counts how the atoms share the space.", "Our own script averages the atoms' charges, and gives any maximum of the density on a bond between two like atoms of a non-metal or metalloid to those atoms.", "The remaining notes are on the crystal's structure and ground state.", "In a crystal of molecules, the gap in r²SCAN+rVV10 was typically 35 to 45% narrower than by G₀W₀ in our tests."], "values": {"mean_charges_e": {"C": 0.47, "H": 0.07, "O": -1.22, "N": -1.32}, "charges_of_unlike_sites_e": {"C1": 1.47, "C2": -0.03, "C3": 0.05, "C4": 0.31, "C5": 0.02, "C6": 1.97, "C7": -0.08, "C8": 0.02, "C9": -0.02, "C10": -0.1, "C11": 1.51, "H1": 0.05, "H2": 0.02, "H3": 0.04, "H4": 0.04, "H5": 0.08, "H6": 0.04, "H7": 0.07, "H8": 0.0, "H9": 0.0, "H10": 0.07, "H11": 0.06, "H12": 0.02, "H13": 0.07, "H14": 0.03, "H15": 0.07, "H16": 0.53, "N1": -1.29, "N2": -1.35}, "mean_basin_volumes_Å3": {"C": 8.0, "H": 6.2, "O": 17.9, "N": 13.0}}, "structure": {"cell": {"a": 6.282, "b": 7.769, "c": 11.756, "alpha": 77.42, "beta": 82.14, "gamma": 75.8}, "sites": [["C", "2i", 0.0228, 0.2984, 0.2707], ["C", "2i", 0.1141, 0.0025, 0.1254], ["C", "2i", 0.1355, 0.9759, 0.2561], ["C", "2i", 0.1595, 0.4035, 0.8294], ["C", "2i", 0.2176, 0.1369, 0.2836], ["C", "2i", 0.2211, 0.4626, 0.1064], ["C", "2i", 0.2336, 0.3523, 0.5186], ["C", "2i", 0.2793, 0.0998, 0.4111], ["C", "2i", 0.2782, 0.7909, 0.3016], ["C", "2i", 0.3443, 0.2574, 0.4393], ["C", "2i", 0.421, 0.1635, 0.203], ["H", "2i", 0.0297, 0.0143, 0.6981], ["H", "2i", 0.0116, 0.1345, 0.0914], ["H", "2i", 0.0361, 0.9012, 0.1086], ["H", "2i", 0.0845, 0.3196, 0.5676], ["H", "2i", 0.1432, 0.3169, 0.9145], ["H", "2i", 0.1393, 0.0654, 0.47], ["H", "2i", 0.1741, 0.3252, 0.7611], ["H", "2i", 0.215, 0.6868, 0.2762], ["H", "2i", 0.2758, -0.0129, 0.0752], ["H", "2i", 0.3045, 0.4598, 0.8202], ["H", "2i", 0.286, 0.4652, 0.5375], ["H", "2i", 0.2768, 0.7606, 0.3967], ["H", "2i", 0.417, 0.982, 0.4197], ["H", "2i", 0.4486, 0.7806, 0.2646], ["H", "2i", 0.4936, 0.2927, 0.3915], ["H", "2i", 0.4609, 0.6593, 0.935], ["O", "2i", 0.1444, 0.7015, 0.6639], ["O", "2i", 0.2266, 0.5976, 0.0301], ["O", "2i", 0.4044, 0.9468, 0.7921], ["N", "2i", 0.0352, 0.447, 0.1817], ["N", "2i", 0.4013, 0.3211, 0.1201]], "relaxed_in": "r²SCAN+rVV10", "starting_structure": "a measured one from the Crystallography Open Database"}, "ground_state": {"method": "r²SCAN+rVV10", "program": "our DFT code", "energy_above_hull_meV_per_atom": 146, "magnetic_order": "none"}, "notes_on_the_results": {"notes": ["The remaining notes are on the crystal's structure and ground state.", "Its volume ends 6% smaller than in the measured structure from which it began. The calculation leaves out thermal and zero-point expansion."]}, "run_times": {"this_property": ["Our DFT code, r²SCAN+rVV10 single point with Bader charges (64 atoms, 90 k-points): 26 s on 16 vCPUs (AMD EPYC)."]}}